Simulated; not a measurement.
{"step": "CH3CH* → CH3* + CH*", "face": "IrAl(110)", "about": "Part of a network of reactions for the thermal atomic layer deposition of IrAl on itself. The slab was cut from the crystal at rev-vdW-DF2's lattice (a = 3.006 Å), and is 6.5 Å thick, with its lowest 50% of atoms held and Al and Ir outermost. In rev-vdW-DF2 it had the lowest surface energy, by only 1 to 3%, of 8 endings of 5 low-index faces that aren't polar, each in its smallest cell, at chemical potentials midway between those of the film's equilibria with its two neighbouring solids. In rev-vdW-DF2's tests of this slab with Cl, CO and an adatom, a finer k-mesh than the energies' moved an energy of adsorption by up to 0.04 eV (2.2%), a wider cell (where the site was the same) by 0.02 eV (1.0%), and more held layers by 0.08 eV (4.1%), where the percentages are of those energies' mean size.", "method": "Plane-wave PAW DFT in our DFT code. rev-vdW-DF2 made the structures and vibrations, from starts that learned potentials proposed, and r²SCAN+rVV10, optB88-vdW and RPBE are single points on those structures. optB88-vdW is close kin to rev-vdW-DF2, so their agreement shows little, and RPBE has no dispersion, so it binds large fragments too weakly. A star marks what is adsorbed. Each fragment is alone in its cell on a clean face, where a film that grows is crowded and rough. Energies are electronic, with no zero-point energy unless they say so. The slab is Al32Ir32, with its lowest 32 atoms held, in a cell of 1.02 nm² by 22.5 Å, with a dipole correction. Its k-mesh is 2×2 shifted for structures and 3×3 for energies, which are extrapolated from a Gaussian smearing of 0.2 eV. Each energy had a search for lower electronic states. rev-vdW-DF2's also tested for a magnet, and the other methods have spin only where it found one. Wavenumbers are with the slab held still, so by the reduced mass the stretch of a bond to one of its atoms is too low, by up to about half where that atom is much the lighter. Reactants and products are each at their lowest found, and apart, from runs that aren't among those timed here. Atoms count as bonded within 1.22 times the sum of their covalent radii plus 0.1 Å, and hollows of different stacking aren't told apart.", "search": "The learned potential PET-MAD began 18 scans and 40 guesses with the bonds half made, and refined the lowest, which it also tried at 24 other places. Another learned potential climbed from 32 copies of the lowest tops. DFT tried 2 of the lowest paths, and a lower one may exist. Moves between sites and conformers are taken to be faster than the step. One calculator jumped between all these structures, which is the likely cause of any warning on its trajectory's energy.", "known_errors": ["Against 15 barriers of small molecules on Ru, Rh, Ir and NiAl, derived from measurements (three are those of functionals that match molecular beams, one of them RPBE), the mean absolute error was 0.41 eV (46% of the mean size) in rev-vdW-DF2, 0.50 (55%) in r²SCAN+rVV10, 0.35 (39%) in optB88-vdW and 0.16 (18%) in RPBE. On average rev-vdW-DF2 put the 7 from the gas 0.56 eV (77%) too low, the 5 splittings on the surface 0.29 eV (31%) too low and the 3 recombinations 0.28 eV (22%) too high. In rev-vdW-DF2, 29 differences between them of over 0.2 eV (0.87 on average) were 58% off, and 86% had the right sign. So rev-vdW-DF2 missed our pass mark (0.2 eV and 25%, with differences under 50% off and 85% right in sign). RPBE met it. Trends between faces are barely tested. No measured case had a halogen, a precursor or a large ligand, or was on Mo or a silicide.", "A random 162 steps were searched again on PET-MAD alone, about three times as hard and from another seed. In rev-vdW-DF2 its top was over 0.1 eV lower (about 14% of a typical barrier) in 24, and that much higher in 11. Only 10 of the lower ones were converged saddles that lead to the products, and those were at most 0.5 eV lower.", "As a test of the program alone, VASP made r²SCAN+rVV10 single points on the same structures for 1099 steps of smaller fragments without spin. Its barriers differed from our DFT code's by a mean 0.004 eV (0.6% of their mean size), and by at most 0.03."], "outcome": "The top is a saddle that was converged on DFT's forces, with a negative curvature along its mode. DFT relaxations from its two sides gave the structures before and after it. Those could stop at 0.05 eV/Å, so either may be a shelf and no true minimum.", "top_above_the_reactants_eV": {"rev-vdW-DF2": 1.31, "r²SCAN+rVV10": 1.39, "optB88-vdW": 1.26, "RPBE": 1.32, "range": "0.13 eV, 10% of their mean size (0.13 eV without RPBE)"}, "reaction_energy_eV": {"rev-vdW-DF2": 0.35, "r²SCAN+rVV10": 0.3, "optB88-vdW": 0.37, "RPBE": 0.33, "range": "0.07 eV, 21% of their mean size (0.07 eV without RPBE)", "signs": "agree"}, "rates": {"about": "By transition-state theory, at kT/h over the highest in free energy of the top and the two sides, with no tunnelling, diffusion or count of equivalent paths. Where two fragments meet, a constant is per site, and is to be multiplied by both coverages. The adsorbate's atoms vibrate harmonically on a rigid slab, with imaginary modes and those under 50 cm⁻¹ raised to that, which understates the entropy of what is loosely bound.", "°C": [200, 300, 400], "forward": {"rev-vdW-DF2_zero_point_change_to_the_top_eV": -0.08, "rev-vdW-DF2_prefactor_over_the_top_at_300_°C_per_s": "7.5e+12", "log10_rate_constant_per_s": {"rev-vdW-DF2": [-0.3, 2.1, 3.7], "r²SCAN+rVV10": [-1.1, 1.4, 3.1], "optB88-vdW": [0.2, 2.5, 4.1], "RPBE": [-0.5, 1.9, 3.6], "range": [1.3, 1.1, 1.0], "range_without_RPBE": [1.3, 1.1, 1.0]}}, "backward": {"rev-vdW-DF2_zero_point_change_to_the_top_eV": 0.01, "rev-vdW-DF2_prefactor_over_the_top_at_300_°C_per_s": "3.7e+11", "log10_rate_constant_per_s": {"rev-vdW-DF2": [1.2, 3.0, 4.3], "r²SCAN+rVV10": [0.0, 2.0, 3.4], "optB88-vdW": [2.0, 3.6, 4.8], "RPBE": [0.9, 2.8, 4.1], "range": [2.0, 1.6, 1.4], "range_without_RPBE": [2.0, 1.6, 1.4]}}}, "in_rev-vdW-DF2": {"apart": {"CH3CH*": "C to 1 Al and 2 Ir; H to 1 Al", "CH3*": "C to 1 Ir", "CH*": "C to 2 Ir"}, "along_the_path": {"before": {"eV_against_the_top_on_the_structures_mesh": -1.32, "parting_C1–C3_Å": 1.52, "bonded": "C to 1 Al and 2 Ir; H to 1 Al"}, "top": {"eV_against_the_top_on_the_structures_mesh": 0.0, "parting_C1–C3_Å": 2.21, "bonded": "C to 1 Al and 2 Ir; C to 1 Al"}, "after": {"eV_against_the_top_on_the_structures_mesh": -0.33, "parting_C1–C3_Å": 2.94, "bonded": "C to 1 Al and 2 Ir; C to 1 Al"}}, "at_the_top": {"bonds_to_the_slab_Å": {"C1–Ir(s)": [2.05, 2.05], "C1–Al(s)": [2.12], "C3–Al(s)": [2.16]}, "own_bonds_Å": {"C1–H2": 1.09, "C3–H4": 1.1, "C3–H5": 1.09, "C3–H6": 1.09}, "bader_charge_e": -0.9, "bader_charges_e": {"C1": -0.62, "H2": 0.08, "C3": -0.44, "H4": 0.03, "H5": 0.03, "H6": 0.03}, "work_function_eV": {"clean": 5.22, "with_it": 4.83}, "d_band_centre_of_the_bonded_atoms_when_clean_eV": -1.69, "largest_move_of_a_slab_atom_Å": 0.42, "wavenumbers_cm-1": "327i 122 187 252 346 408 503 720 732 751 1012 1122 1382 1394 2924 3026 3067 3083", "structure_Å": "C1 0.00 0.00 1.26; H2 -0.35 0.25 2.27; C3 1.48 -1.05 2.53; H4 2.38 -1.68 2.50; H5 1.72 -0.10 3.02; H6 0.67 -1.59 3.02; Al(s) 1.57 -1.11 0.37; Ir(s) -1.19 -0.89 -0.14; Ir(s) 0.45 1.42 -0.14"}}, "run_times": ["a search for a fragment's poses with the learned potential PET-MAD (70 atoms): 140 s on 16 vCPUs (Intel Xeon).", "a search for a step's saddles with the learned potential PET-MAD (70 atoms): 728 s on 16 vCPUs (AMD EPYC).", "rev-vdW-DF2 search for a saddle and its ends in our DFT code, with the learned potential PET-MAD choosing the steps (70 atoms): 1,457 s on 16 vCPUs (Intel Xeon).", "rev-vdW-DF2 relaxation of a slab in our DFT code (64 atoms): 18 s on 16 vCPUs (AMD EPYC).", "rev-vdW-DF2 single point on a slab in our DFT code, with a search for lower electronic states, 3 runs (64 to 70 atoms): 18 to 226 s each on 16 vCPUs (AMD EPYC, Intel Xeon).", "r²SCAN+rVV10 single point on a slab in our DFT code, with a search for lower electronic states, 2 runs (64 to 70 atoms): 67 to 90 s each on 16 vCPUs (AMD EPYC).", "optB88-vdW single point on a slab in our DFT code, with a search for lower electronic states, 2 runs (64 to 70 atoms): 24 to 40 s each on 16 vCPUs (AMD EPYC).", "RPBE single point on a slab in our DFT code, with a search for lower electronic states, 2 runs (64 to 70 atoms): 18 to 29 s each on 16 vCPUs (AMD EPYC).", "searches for saddles and their ends with a learned potential, and not DFT (70 atoms): 6 s on one shared H100.", "rev-vdW-DF2 force constants of an adsorbate by finite differences in our DFT code (70 atoms): 471 s on 16 vCPUs (Intel Xeon)."]}